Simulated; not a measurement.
{"material": "GaN with Zn on 16.7% of the cation sites and Si on 16.7% of the cation sites, stress-free", "series": ["GaN with 8 X on cation sites and 8 Si on cation sites, in a cell of 48 formula units, stress-free: the element X changes", "GaN with 8 Zn on cation sites and 8 X on cation sites, in a cell of 48 formula units, stress-free: the element X changes", "GaN with n Zn on cation sites and n Si on cation sites, in a cell of 48 formula units, stress-free: the number n changes"], "method": "Plane-wave PAW DFT in our DFT code, with static nuclei, in a neutral periodic cell of 48 formula units, Ga32Zn8Si8N48. Structures were searched with the learned potential PET-MAD, which also proposed the steps, and relaxed on r²SCAN+rVV10's forces at the k-point (¼, ¼, ¼). Values in r²SCAN, PBEsol and LDA are each relaxed again in that functional, on its own lattice, and HSE06's are single points on the r²SCAN+rVV10 structures. Energies, gaps and charges are taken on four k-points that include Γ, after a search for lower electronic states, which also tries spin in the main method, and in the others if the gap is narrow. A gap is between the last filled and the first empty level there, a defect's included. The smooth cutoff is centred at 570 eV, or 510 eV in HSE06. The cell's size and c/a are free, and it keeps its hexagonal shape. The cations are in one fixed quasi-random arrangement. Coordinations are Hoppe's effective ones, with their weighted bond lengths. The dopants' and vacancies' sites aren't searched again in the reversed state, so it can differ in energy. Uniform reversal is a climbing elastic band on which the columns of atoms along c are held in step. The atoms are otherwise free. A barrier is its top over the starting state. That top wasn't tested for a second unstable direction, so a lower way may lie beside it. The polarisation is half the charge that a reversal moves along c, by Berry phases. Those phases, and the images' and the reversed state's energies, are at (¼, ¼, ¼). The steepest slope is the field along c at which the band's own path would run downhill throughout. Nothing is relaxed in a field, so it only estimates the intrinsic coercive field. Real films switch by nuclei and moving walls, at lower fields. The free path holds no atoms, and its barrier depends on the cell's size. It was searched with PET-MAD, on which its way between the saddles rests. The other methods have only the saddle that is highest in the main one.", "known_errors": ["The checks against measurements give mean differences, for r²SCAN+rVV10 unless another method is named. Our marks were set beforehand. A value's is in brackets, and changes between compositions or stresses have to be within 50% of their size, with 80% going the right way.", "The polarisation, against the remanent one of AlScN, AlBN, AlYN, AlGdN, GaScN and ZnMgO films: 7% off on 15 values (mark 10%); the changes are 37% off; 6 of 6 go the right way. This met our marks.", "The steepest slope of a uniform reversal's energy against its polarisation, in stress-free cells, against alloy films' coercive fields: 4.0 times as large on 9 values (mark 50%). This missed our marks. In clamped AlScN it's 6 times. Films switch by nuclei and moving walls.", "That slope's relative changes, against those of coercive fields: the changes are 39% off; 12 of 14 go the right way. This met our marks.", "Barriers have no measured values. Other dopants weren't checked, nor the effects of vacancies.", "VASP's r²SCAN+rVV10 differs by 1% on 6 barriers (of 228 meV per formula unit on average).", "In undoped crystals, on 24 barriers (of 409 meV per formula unit on average), the differences from the RPA are 3% for r²SCAN+rVV10, 4% for r²SCAN, 8% for PBEsol, 4% for LDA and 2% for HSE06.", "The free path is searched twice, the second time harder, and the lower sound one is kept. ", "Our DFT code warns that the Berry phases' mesh is coarse, but 2×2×4 k-points changed 7 polarisations by 0.2% at most.", "Another quasi-random arrangement of the dopants changed 12 uniform barriers by 4% on average, and 19 meV per formula unit at most."], "starting_state": {"r²SCAN+rVV10": {"a_A": 3.148, "c_A": 5.127, "c_over_a": 1.629, "mean_u": 0.3763, "least_and_most_buckling_of_a_column_A": [0.54, 0.77], "volume_per_cation_site_A3": 22.01, "by_element": {"Ga": {"coordination": 3.9, "bond_A": 1.935, "bader_charge_e": 1.67}, "Zn": {"coordination": 3.9, "bond_A": 2.007, "bader_charge_e": 1.12}, "Si": {"coordination": 3.9, "bond_A": 1.772, "bader_charge_e": 3.14}, "N": {"coordination": 3.7, "bond_A": 1.901, "bader_charge_e": -1.83}}}, "gap_eV": {"r²SCAN+rVV10": 1.73, "HSE06": 2.69}}, "uniform_reversal": {"by the layered hexagonal structure": {"motion": "Each buckled layer flattens, and buckles the other way.", "barrier_meV_per_formula_unit": {"r²SCAN+rVV10": 483.8, "r²SCAN": 489.8, "PBEsol": 450.0, "LDA": 466.2, "HSE06": 484.3}, "polarisation_uC_per_cm2": {"r²SCAN+rVV10": 137.2, "r²SCAN": 136.5, "PBEsol": 136.9, "LDA": 139.7}, "steepest_slope_as_a_field_there_and_back_MV_per_cm": {"r²SCAN+rVV10": [44.0, 45.2], "r²SCAN": [42.8, 43.6], "PBEsol": [41.9, 42.5], "LDA": [43.8, 44.2]}, "reversed_state's_energy_meV_per_formula_unit": {"r²SCAN+rVV10": 1.9, "r²SCAN": 1.8, "PBEsol": 1.6, "LDA": 1.8}, "r²SCAN+rVV10": {"anions'_mean_travel_against_the_cations_A": 1.269, "effective_charge_of_an_anion_over_that_travel_e": -2.97, "images": {"charge_switched_uC_per_cm2": [0.0, 6.3, 17.2, 35.8, 63.2, 98.3, 137.9, 177.0, 211.7, 239.1, 257.5, 268.1, 274.3], "energy_meV_per_formula_unit": [0.0, 24.2, 90.2, 193.7, 324.2, 439.2, 484.4, 440.8, 328.0, 196.8, 92.3, 26.2, 1.9], "largest_force_left_eV_per_A": 0.06}}, "top": {"r²SCAN+rVV10": {"a_A": 3.275, "c_A": 4.638, "c_over_a": 1.416, "mean_u": 0.5006, "least_and_most_buckling_of_a_column_A": [-0.02, 0.0], "volume_per_cation_site_A3": 21.54, "by_element": {"Ga": {"coordination": 3.6, "bond_A": 1.938, "bader_charge_e": 1.7}, "Zn": {"coordination": 3.6, "bond_A": 2.009, "bader_charge_e": 1.15}, "Si": {"coordination": 3.8, "bond_A": 1.797, "bader_charge_e": 3.12}, "N": {"coordination": 3.4, "bond_A": 1.906, "bader_charge_e": -1.85}}}, "gap_eV": {"r²SCAN+rVV10": 1.6, "HSE06": 2.55}}}}, "lowest_free_path_found": {"search": "PET-MAD relaxed 10 paths, towards 1 reversed state. The one that was kept, by its r²SCAN+rVV10 top, began as the route by the layered hexagonal structure, taken by single columns. It has 16 high summits in PET-MAD, of which r²SCAN+rVV10 refined 1.", "barrier_meV_per_formula_unit": {"r²SCAN+rVV10": 114.1, "r²SCAN": 108.5, "PBEsol": 106.8, "LDA": 113.7, "HSE06": 105.6}, "r²SCAN+rVV10": {"barrier_eV_per_cell": 5.48, "barrier_over_the_lowest_uniform_one": 0.24, "columns_at_the_top": {"under a fifth of the way": 8, "on their way": 1, "over four fifths of the way": 15}}, "top": {"r²SCAN+rVV10": {"a_A": 3.158, "c_A": 5.212, "c_over_a": 1.65, "mean_u": 0.5343, "least_and_most_buckling_of_a_column_A": [-0.81, 0.77], "volume_per_cation_site_A3": 22.51, "by_element": {"Ga": {"coordination": 3.9, "bond_A": 1.934, "bader_charge_e": 1.67}, "Zn": {"coordination": 3.8, "bond_A": 2.002, "bader_charge_e": 1.13}, "Si": {"coordination": 3.8, "bond_A": 1.766, "bader_charge_e": 3.14}, "N": {"coordination": 3.6, "bond_A": 1.898, "bader_charge_e": -1.83}}}, "gap_eV": {"r²SCAN+rVV10": 1.74, "HSE06": 2.67}}}, "changes": {"from": "GaN, stress-free", "the barrier to uniform reversal by the layered hexagonal structure, in meV per formula unit": {"r²SCAN+rVV10": -6.4, "r²SCAN": -5.6, "PBEsol": -18.1, "LDA": -20.8, "HSE06": -5.4, "methods_agree_on_the_sign": "yes"}, "the barrier on the lowest free path found, in meV per formula unit": {"r²SCAN+rVV10": -12.1, "r²SCAN": -11.5, "PBEsol": -11.7, "LDA": -12.9, "HSE06": -10.8, "methods_agree_on_the_sign": "yes"}, "the polarisation that reverses by the layered hexagonal structure, in μC/cm²": {"r²SCAN+rVV10": 3.0, "r²SCAN": 3.0, "PBEsol": 3.2, "LDA": 3.1, "methods_agree_on_the_sign": "yes"}}, "r²SCAN+rVV10_structure_at_the_top_by_the_layered_hexagonal_structure": {"cell_A": [[9.825, 0.0, 0.0], [0.0, 11.345, 0.0], [0.0, 0.0, 9.276]], "fractional_positions": {"Ga": "0.0042 0.9940 0.9720; 0.1704 0.2511 0.9755; 0.0021 0.1651 0.2182; 0.0016 0.9928 0.4650; 0.1698 0.2509 0.4608; 0.0017 0.1659 0.7184; 0.1608 0.4137 0.7173; 0.0026 0.6708 0.2154; 0.1732 0.9088 0.2181; 0.0070 0.5027 0.4560; 0.9913 0.6627 0.7220; 0.1679 0.9186 0.7211; 0.3359 0.1655 0.2196; 0.4959 0.4215 0.2198; 0.4943 0.2557 0.4839; 0.3292 0.4999 0.9468; 0.4990 0.7497 0.9652; 0.4993 0.9176 0.2142; 0.4985 0.7493 0.4742; 0.5027 0.9202 0.7259; 0.8355 0.2511 0.9705; 0.6632 0.1741 0.2151; 0.6660 0.0016 0.4646; 0.8346 0.2498 0.4656; 0.6650 0.1673 0.7256; 0.8352 0.4155 0.7171; 0.6646 0.4975 0.9620; 0.8287 0.9171 0.2034; 0.6646 0.5004 0.4744; 0.8320 0.7539 0.4628; 0.6726 0.6692 0.7236; 0.8316 0.9197 0.7329", "Zn": "0.1726 0.4191 0.2187; 0.3344 0.0011 0.9663; 0.3343 0.9975 0.4727; 0.3316 0.1628 0.7164; 0.5003 0.4159 0.7180; 0.3424 0.6669 0.7255; 0.6638 0.0070 0.9723; 0.8331 0.7477 0.9708", "Si": "0.0041 0.5009 0.9812; 0.1665 0.7429 0.9410; 0.1668 0.7449 0.4992; 0.4962 0.2541 0.9608; 0.3327 0.6641 0.2188; 0.3290 0.5043 0.4882; 0.8328 0.4208 0.2143; 0.6641 0.6602 0.2170", "N": "0.0037 0.9929 0.2184; 0.1661 0.2499 0.2193; 0.0004 0.1642 0.4602; 0.1746 0.4255 0.4738; 0.0009 0.0006 0.7193; 0.1614 0.2512 0.7175; 0.0018 0.1642 0.9770; 0.1572 0.4241 0.9624; 0.9869 0.5012 0.1965; 0.1798 0.7396 0.2209; 0.0135 0.6693 0.4681; 0.1621 0.8930 0.4757; 0.9950 0.4993 0.7421; 0.1606 0.7451 0.7206; 0.0193 0.6570 0.9698; 0.1599 0.8908 0.9642; 0.3298 0.9978 0.2161; 0.4999 0.2578 0.1951; 0.3364 0.1719 0.4552; 0.4865 0.4276 0.4603; 0.3344 0.9925 0.7234; 0.5024 0.2497 0.7511; 0.3429 0.1796 0.9821; 0.4940 0.4149 0.9777; 0.3358 0.5155 0.2395; 0.4944 0.7291 0.2223; 0.3181 0.6631 0.4654; 0.5043 0.9099 0.4534; 0.3269 0.4989 0.6953; 0.5109 0.7510 0.7206; 0.3202 0.6677 0.9788; 0.5033 0.9097 0.9869; 0.6688 0.0075 0.2337; 0.8337 0.2659 0.2147; 0.6624 0.1775 0.4690; 0.8388 0.4214 0.4426; 0.6673 0.0027 0.7035; 0.8344 0.2521 0.7214; 0.6582 0.1839 0.9726; 0.8441 0.4253 0.9896; 0.6776 0.5006 0.2192; 0.8233 0.7426 0.2281; 0.6645 0.6637 0.4359; 0.8340 0.9174 0.4675; 0.6742 0.5042 0.7175; 0.8334 0.7510 0.7061; 0.6604 0.6601 0.0047; 0.8353 0.9179 0.9688"}}, "run_times": ["one route's r²SCAN+rVV10 relaxations and elastic bands in our DFT code, with starts and steps from PET-MAD (96 atoms): 635 s on 8 vCPUs (AMD EPYC).", "a search for paths with PET-MAD, and its r²SCAN+rVV10 saddles in our DFT code, 2 runs (96 atoms): 2,085 to 3,774 s each on 16 vCPUs (AMD EPYC).", "r²SCAN+rVV10 single points in our DFT code, with a search for lower electronic states and Bader charges (96 atoms): 894 s on 8 vCPUs (Intel Xeon).", "the phases, bands and saddle relaxed again in r²SCAN, in our DFT code, with steps from PET-MAD (96 atoms): 1,681 s on 8 vCPUs (Intel Xeon).", "r²SCAN single points in our DFT code, with a search for lower electronic states (96 atoms): 108 s on 8 vCPUs (AMD EPYC).", "the phases, bands and saddle relaxed again in PBEsol, in our DFT code, with steps from PET-MAD (96 atoms): 1,034 s on 8 vCPUs (Intel Xeon).", "PBEsol single points in our DFT code, with a search for lower electronic states (96 atoms): 331 s on 8 vCPUs (Intel Xeon).", "the phases, bands and saddle relaxed again in LDA, in our DFT code, with steps from PET-MAD (96 atoms): 3,367 s on 8 vCPUs (Intel Xeon).", "LDA single points in our DFT code, with a search for lower electronic states (96 atoms): 233 s on 8 vCPUs (Intel Xeon).", "HSE06 single points in our DFT code, with a search for lower electronic states (96 atoms): 2,000 s on 16 vCPUs (AMD EPYC).", "r²SCAN+rVV10 single points in our DFT code, with a search for lower electronic states and Berry phases (96 atoms): 139 s on 16 vCPUs (AMD EPYC).", "r²SCAN single points in our DFT code, with a search for lower electronic states and Berry phases (96 atoms): 432 s on 8 vCPUs (Intel Xeon).", "PBEsol single points in our DFT code, with a search for lower electronic states and Berry phases (96 atoms): 122 s on 8 vCPUs (AMD EPYC).", "LDA single points in our DFT code, with a search for lower electronic states and Berry phases (96 atoms): 208 s on 8 vCPUs (Intel Xeon)."]}